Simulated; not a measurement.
{"formula": "IrSbS", "space_group": "Pbca", "property": "spin–orbit splittings at the band edges", "method": {"name": "r²SCAN with spin–orbit coupling", "program": "dft", "known_error": "In our tests on 11 semiconductors with no atom heavier than tellurium, r²SCAN's split-off energies were typically 5% under the measured ones (in Carrier and Wei, arXiv:cond-mat/0403409), while its gaps are usually too narrow, and its spin splittings have had only one test against measurement (Sakano et al., arXiv:1205.3005)."}, "notes": ["The bands, and so the gap, were made self-consistent with spin–orbit coupling, with no atom moved.", "The crystal has an inversion, which with time reversal keeps every level twofold, so no band's spins are split.", "Coordinates of k are in the reciprocal axes of the conventional cell.", "The remaining notes are on the crystal's structure and ground state.", "The gap in r²SCAN is typically 20 to 30% too narrow, by our tests."], "values": {"r²SCAN_gap_without_the_coupling_eV": 1.43, "r²SCAN_gap_with_the_coupling_eV": 1.43, "valence_top_at": "Γ", "conduction_bottom_at": "near k = (0.46, 0.38, 0)", "valence_spin_splitting_meV": 0, "valence_spin_splitting_coefficient_α_eV_Å": 0, "conduction_spin_splitting_meV": 0, "conduction_spin_splitting_coefficient_α_eV_Å": 0}, "structure": {"cell": {"a": 6.074, "b": 6.159, "c": 12.189}, "sites": [["Ir", "8c", 0.0102, 0.1755, 0.1202], ["Sb", "8c", 0.118, 0.061, 0.3203], ["S", "8c", 0.1226, 0.6905, 0.5675]], "relaxed_in": "r²SCAN", "starting_structure": "a guess, made by putting other elements into another crystal's structure, and relaxing or resizing it with learned potentials"}, "ground_state": {"method": "r²SCAN", "program": "dft", "energy_above_hull_meV_per_atom": 0, "magnetic_order": "none"}, "notes_on_the_results": {"notes": ["Without the coupling, neither edge is a threefold level that lies clear of the other bands, so no split-off energy is given."]}, "run_times": {"this_property": ["r²SCAN+SOC single point with band energies (24 atoms, 24 k-points, with a search for the band edges over many further k-points): 2.0 min on 16 vCPUs (Intel Xeon)."]}}